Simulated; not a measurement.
{"series": "Hf0.5Zr0.5O2 with n Zn on cation sites and n W on cation sites, in a cell of 32 formula units, stress-free", "what_changes": "the number n", "about": "These values are gathered from the members' own records, and the series may have further members that aren't given here. A pair of members is compared in the methods that have both. The methods disagree on it if two put it in opposite orders, each by more than any stated margin, and it's otherwise too close to tell if one is within that margin. Signs are counted likewise. A percentage is null where the mean size is within the margin. Agreement between methods doesn't show that they're right.", "quantities": [{"quantity": "the monoclinic (P2₁/c) phase's energy over the polar phase's, in meV per formula unit", "methods_and_checks": ["DFT, from structures that the learned potential PET-MAD proposed. Each semilocal functional has its own relaxations, and any other method is a single point on those of r²SCAN+rVV10. The nearest checks against measurements follow, for r²SCAN+rVV10. The tetragonal phase's energy over the monoclinic's at 0 K, against the heats of that change in hot HfO2 and ZrO2: 28% too high on 2 values (mark 30%); the change is 98% off. This missed our marks. Whether the dopants with which one lab found a high remanent polarisation (Y, La, Sr, Ba, Nd, Sm and Er) favour polar over monoclinic HfO2, at 6.25%, more than those with a low one (Al, Ga, In, Mg, Co and Ni): 42 of 42 pairs go the right way. This met our marks. The order within either group wasn't tested. Which way HfO2's phases move with more Y, Sr, Ba, Mg or Ce, against experiment: 5 of 6 go the right way. This met our marks. The wrong one is Mg's."], "members": [{"member": "n = 0 (Hf16Zr16O64)", "r²SCAN+rVV10": -38.9, "r²SCAN": -55.7, "PBEsol": -56.4, "LDA": -44.2, "HSE06": -65.6}, {"member": "n = 1 (Hf15Zr15ZnWO64)", "r²SCAN+rVV10": -35.1, "r²SCAN": -50.8, "PBEsol": -52.1, "LDA": -40.6, "HSE06": -60.3}, {"member": "n = 2 (Hf14Zr14Zn2W2O64)", "r²SCAN+rVV10": -33.0, "r²SCAN": -49.0, "PBEsol": -50.3, "LDA": -38.7, "HSE06": -59.3}], "agreement": {"margin": 2.0, "all methods": {"on_each_member's_sign": {"agree": 3, "disagree": 0}, "on_each_pair's_order": {"agree": 2, "disagree": 0, "too_close_to_tell": 1}}, "r²SCAN against r²SCAN+rVV10": {"on_each_member's_sign": {"agree": 3, "disagree": 0}, "on_each_pair's_order": {"agree": 2, "disagree": 0, "too_close_to_tell": 1}, "mean_difference": -16.2, "mean_absolute_difference_as_percent_of_the_mean_size": 45.3, "mean_absolute_difference_in_changes_between_members_as_percent_of_their_mean_size": 18.6}, "PBEsol against r²SCAN+rVV10": {"on_each_member's_sign": {"agree": 3, "disagree": 0}, "on_each_pair's_order": {"agree": 2, "disagree": 0, "too_close_to_tell": 1}, "mean_difference": -17.3, "mean_absolute_difference_as_percent_of_the_mean_size": 48.4, "mean_absolute_difference_in_changes_between_members_as_percent_of_their_mean_size": 8.5}, "LDA against r²SCAN+rVV10": {"on_each_member's_sign": {"agree": 3, "disagree": 0}, "on_each_pair's_order": {"agree": 2, "disagree": 0, "too_close_to_tell": 1}, "mean_difference": -5.5, "mean_absolute_difference_as_percent_of_the_mean_size": 15.4, "mean_absolute_difference_in_changes_between_members_as_percent_of_their_mean_size": 6.8}, "HSE06 against r²SCAN+rVV10": {"on_each_member's_sign": {"agree": 3, "disagree": 0}, "on_each_pair's_order": {"agree": 2, "disagree": 0, "too_close_to_tell": 1}, "mean_difference": -26.1, "mean_absolute_difference_as_percent_of_the_mean_size": 73.1, "mean_absolute_difference_in_changes_between_members_as_percent_of_their_mean_size": 25.4}}}, {"quantity": "the tetragonal (P4₂/nmc) phase's energy over the polar phase's, in meV per formula unit", "methods_and_checks": ["DFT, from structures that the learned potential PET-MAD proposed. Each semilocal functional has its own relaxations, and any other method is a single point on those of r²SCAN+rVV10. The nearest checks against measurements follow, for r²SCAN+rVV10. The tetragonal phase's energy over the monoclinic's at 0 K, against the heats of that change in hot HfO2 and ZrO2: 28% too high on 2 values (mark 30%); the change is 98% off. This missed our marks. Whether the dopants with which one lab found a high remanent polarisation (Y, La, Sr, Ba, Nd, Sm and Er) favour polar over monoclinic HfO2, at 6.25%, more than those with a low one (Al, Ga, In, Mg, Co and Ni): 42 of 42 pairs go the right way. This met our marks. The order within either group wasn't tested. Which way HfO2's phases move with more Y, Sr, Ba, Mg or Ce, against experiment: 5 of 6 go the right way. This met our marks. The wrong one is Mg's."], "members": [{"member": "n = 0 (Hf16Zr16O64)", "r²SCAN+rVV10": 53.9, "r²SCAN": 56.4, "PBEsol": 50.5, "LDA": 39.2, "HSE06": 54.2}, {"member": "n = 1 (Hf15Zr15ZnWO64)", "note": "No value, as the tetragonal phase relaxed to a structure nearer to the polar phase."}, {"member": "n = 2 (Hf14Zr14Zn2W2O64)", "note": "Its own record lists a doubt. Of the Hf and Zr that could have eight bonds in the tetragonal cell, fewer keep them in r²SCAN (39%) and PBEsol (39%) than in r²SCAN+rVV10 (71%). So that cell has distorted there, and part of the difference between the functionals is one of structure.", "r²SCAN+rVV10": 26.1, "PBEsol": 23.1, "LDA": 23.4, "HSE06": 19.4}]}, {"quantity": "the polar phase's gap, in eV", "methods_and_checks": ["DFT, from structures that the learned potential PET-MAD proposed. Each semilocal functional has its own relaxations, and any other method is a single point on those of r²SCAN+rVV10. The gap counts a defect's level. The nearest checks against measurements follow. The HSE06 gap, against a film of Hf0.5Zr0.5O2: 6% too high on 1 value (mark 10%). This met our marks."], "members": [{"member": "n = 0 (Hf16Zr16O64)", "r²SCAN+rVV10": 4.58, "r²SCAN": 4.58, "PBEsol": 4.03, "LDA": 4.05, "HSE06": 5.72}, {"member": "n = 1 (Hf15Zr15ZnWO64)", "r²SCAN+rVV10": 2.82, "r²SCAN": 2.87, "PBEsol": 2.48, "LDA": 2.43, "HSE06": 3.88}, {"member": "n = 2 (Hf14Zr14Zn2W2O64)", "r²SCAN+rVV10": 2.85, "r²SCAN": 2.9, "PBEsol": 2.52, "LDA": 2.47, "HSE06": 3.95}], "agreement": {"margin": 0.03, "all methods": {"on_each_member's_sign": {"agree": 3, "disagree": 0}, "on_each_pair's_order": {"agree": 2, "disagree": 0, "too_close_to_tell": 1}}, "r²SCAN against r²SCAN+rVV10": {"on_each_member's_sign": {"agree": 3, "disagree": 0}, "on_each_pair's_order": {"agree": 2, "disagree": 0, "too_close_to_tell": 1}, "mean_difference": 0.0333, "mean_absolute_difference_as_percent_of_the_mean_size": 1.0, "mean_absolute_difference_in_changes_between_members_as_percent_of_their_mean_size": 2.8}, "PBEsol against r²SCAN+rVV10": {"on_each_member's_sign": {"agree": 3, "disagree": 0}, "on_each_pair's_order": {"agree": 2, "disagree": 0, "too_close_to_tell": 1}, "mean_difference": -0.407, "mean_absolute_difference_as_percent_of_the_mean_size": 11.9, "mean_absolute_difference_in_changes_between_members_as_percent_of_their_mean_size": 12.5}, "LDA against r²SCAN+rVV10": {"on_each_member's_sign": {"agree": 3, "disagree": 0}, "on_each_pair's_order": {"agree": 2, "disagree": 0, "too_close_to_tell": 1}, "mean_difference": -0.433, "mean_absolute_difference_as_percent_of_the_mean_size": 12.7, "mean_absolute_difference_in_changes_between_members_as_percent_of_their_mean_size": 8.5}, "HSE06 against r²SCAN+rVV10": {"on_each_member's_sign": {"agree": 3, "disagree": 0}, "on_each_pair's_order": {"agree": 2, "disagree": 0, "too_close_to_tell": 1}, "mean_difference": 1.1, "mean_absolute_difference_as_percent_of_the_mean_size": 32.2, "mean_absolute_difference_in_changes_between_members_as_percent_of_their_mean_size": 4.5}}}, {"quantity": "the barrier to uniform reversal by the tetragonal structure, in meV per formula unit", "methods_and_checks": ["DFT, from structures that the learned potential PET-MAD proposed. Each semilocal functional has its own relaxations, and any other method is a single point on those of r²SCAN+rVV10. A barrier is its top over the starting state, so it leaves out the larger climb from any lower structure on the way. Barriers have no measured values. The nearest checks against measurements follow, for r²SCAN+rVV10. The steepest slope of a uniform reversal's energy against its polarisation, on the route where it's least, against the coercive fields along c of (111) HfO2 films with Ce, Y or Zr: 7.7 times as large on 5 values (mark 50%). This missed our marks. Films switch by nuclei and moving walls."], "members": [{"member": "n = 0 (Hf16Zr16O64)", "r²SCAN+rVV10": 62.2, "r²SCAN": 61.1, "PBEsol": 59.2, "LDA": 56.9, "HSE06": 59.4}, {"member": "n = 1 (Hf15Zr15ZnWO64)", "r²SCAN+rVV10": 53.2, "r²SCAN": 50.2, "PBEsol": 50.9, "LDA": 50.0, "HSE06": 48.8}, {"member": "n = 2 (Hf14Zr14Zn2W2O64)", "r²SCAN+rVV10": 38.6, "r²SCAN": 38.4, "PBEsol": 45.0, "LDA": 39.2, "HSE06": 31.6}], "agreement": {"margin": 2.0, "all methods": {"on_each_member's_sign": {"agree": 3, "disagree": 0}, "on_each_pair's_order": {"agree": 3, "disagree": 0}}, "r²SCAN against r²SCAN+rVV10": {"on_each_member's_sign": {"agree": 3, "disagree": 0}, "on_each_pair's_order": {"agree": 3, "disagree": 0}, "mean_difference": -1.43, "mean_absolute_difference_as_percent_of_the_mean_size": 2.8, "mean_absolute_difference_in_changes_between_members_as_percent_of_their_mean_size": 11.9}, "PBEsol against r²SCAN+rVV10": {"on_each_member's_sign": {"agree": 3, "disagree": 0}, "on_each_pair's_order": {"agree": 3, "disagree": 0}, "mean_difference": 0.367, "mean_absolute_difference_as_percent_of_the_mean_size": 7.6, "mean_absolute_difference_in_changes_between_members_as_percent_of_their_mean_size": 39.8}, "LDA against r²SCAN+rVV10": {"on_each_member's_sign": {"agree": 3, "disagree": 0}, "on_each_pair's_order": {"agree": 3, "disagree": 0}, "mean_difference": -2.63, "mean_absolute_difference_as_percent_of_the_mean_size": 5.9, "mean_absolute_difference_in_changes_between_members_as_percent_of_their_mean_size": 25.0}, "HSE06 against r²SCAN+rVV10": {"on_each_member's_sign": {"agree": 3, "disagree": 0}, "on_each_pair's_order": {"agree": 3, "disagree": 0}, "mean_difference": -4.73, "mean_absolute_difference_as_percent_of_the_mean_size": 9.2, "mean_absolute_difference_in_changes_between_members_as_percent_of_their_mean_size": 17.8}}}, {"quantity": "the barrier to uniform reversal across the cation planes, in meV per formula unit", "methods_and_checks": ["DFT, from structures that the learned potential PET-MAD proposed. Each semilocal functional has its own relaxations, and any other method is a single point on those of r²SCAN+rVV10. A barrier is its top over the starting state, so it leaves out the larger climb from any lower structure on the way. Barriers have no measured values. The nearest checks against measurements follow, for r²SCAN+rVV10. The steepest slope of a uniform reversal's energy against its polarisation, on the route where it's least, against the coercive fields along c of (111) HfO2 films with Ce, Y or Zr: 7.7 times as large on 5 values (mark 50%). This missed our marks. Films switch by nuclei and moving walls."], "members": [{"member": "n = 0 (Hf16Zr16O64)", "r²SCAN+rVV10": 148.2, "r²SCAN": 161.8, "PBEsol": 152.4, "LDA": 148.3, "HSE06": 181.5}, {"member": "n = 1 (Hf15Zr15ZnWO64)", "r²SCAN+rVV10": 144.2, "r²SCAN": 157.4, "PBEsol": 147.5, "LDA": 143.6, "HSE06": 176.1}, {"member": "n = 2 (Hf14Zr14Zn2W2O64)", "r²SCAN+rVV10": 130.5, "r²SCAN": 142.8, "PBEsol": 133.3, "LDA": 130.5, "HSE06": 160.0}], "agreement": {"margin": 2.0, "all methods": {"on_each_member's_sign": {"agree": 3, "disagree": 0}, "on_each_pair's_order": {"agree": 3, "disagree": 0}}, "r²SCAN against r²SCAN+rVV10": {"on_each_member's_sign": {"agree": 3, "disagree": 0}, "on_each_pair's_order": {"agree": 3, "disagree": 0}, "mean_difference": 13.0, "mean_absolute_difference_as_percent_of_the_mean_size": 9.2, "mean_absolute_difference_in_changes_between_members_as_percent_of_their_mean_size": 7.3}, "PBEsol against r²SCAN+rVV10": {"on_each_member's_sign": {"agree": 3, "disagree": 0}, "on_each_pair's_order": {"agree": 3, "disagree": 0}, "mean_difference": 3.43, "mean_absolute_difference_as_percent_of_the_mean_size": 2.4, "mean_absolute_difference_in_changes_between_members_as_percent_of_their_mean_size": 7.9}, "LDA against r²SCAN+rVV10": {"on_each_member's_sign": {"agree": 3, "disagree": 0}, "on_each_pair's_order": {"agree": 3, "disagree": 0}, "mean_difference": -0.167, "mean_absolute_difference_as_percent_of_the_mean_size": 0.2, "mean_absolute_difference_in_changes_between_members_as_percent_of_their_mean_size": 4.0}, "HSE06 against r²SCAN+rVV10": {"on_each_member's_sign": {"agree": 3, "disagree": 0}, "on_each_pair's_order": {"agree": 3, "disagree": 0}, "mean_difference": 31.6, "mean_absolute_difference_as_percent_of_the_mean_size": 22.4, "mean_absolute_difference_in_changes_between_members_as_percent_of_their_mean_size": 21.5}}}, {"quantity": "the barrier on the lowest free path found, in meV per formula unit", "methods_and_checks": ["DFT, from structures that the learned potential PET-MAD proposed. Each semilocal functional has its own relaxations, and any other method is a single point on those of r²SCAN+rVV10. A barrier is its top over the starting state, so it leaves out the larger climb from any lower structure on the way. On a free path the rows of atoms needn't reverse in step, so its barrier depends on the cell's size. The main method is r²SCAN+rVV10. The other methods have only the saddle that is highest in the main one. Barriers have no measured values. The nearest checks against measurements follow, for r²SCAN+rVV10. The steepest slope of a uniform reversal's energy against its polarisation, on the route where it's least, against the coercive fields along c of (111) HfO2 films with Ce, Y or Zr: 7.7 times as large on 5 values (mark 50%). This missed our marks. Films switch by nuclei and moving walls."], "members": [{"member": "n = 0 (Hf16Zr16O64)", "r²SCAN+rVV10": 56.8, "r²SCAN": 61.4, "PBEsol": 56.3, "LDA": 55.9}, {"member": "n = 1 (Hf15Zr15ZnWO64)", "note": "Its own record lists a doubt. In LDA no saddle was found near the free path's top, so it has no value there.", "r²SCAN+rVV10": 38.3, "r²SCAN": 38.4, "PBEsol": 38.0, "HSE06": 35.8}, {"member": "n = 2 (Hf14Zr14Zn2W2O64)", "r²SCAN+rVV10": 29.2, "r²SCAN": 25.8, "PBEsol": 27.8, "LDA": 24.0, "HSE06": 25.5}]}, {"quantity": "the polarisation that reverses by the tetragonal structure, in μC/cm²", "methods_and_checks": ["DFT, from structures that the learned potential PET-MAD proposed. Each semilocal functional has its own relaxations, and any other method is a single point on those of r²SCAN+rVV10. The nearest checks against measurements follow, for r²SCAN+rVV10. The polarisation by the tetragonal route, against spontaneous ones inferred from Y-doped HfO2 films: 12% off on 3 values (mark 20%). This met our marks. That polarisation, against √3 times the remanent one of (111) HfO2 films with Ce, Y or Zr: 2.1 times as large on 5 values (mark 20%); the changes are 46% off; 2 of 2 go the right way. This missed our marks. A remanent value counts only the part of a film that is polar and switches."], "members": [{"member": "n = 0 (Hf16Zr16O64)", "r²SCAN+rVV10": 53.8, "r²SCAN": 52.0, "PBEsol": 54.5, "LDA": 56.7}, {"member": "n = 1 (Hf15Zr15ZnWO64)", "r²SCAN+rVV10": 53.1, "r²SCAN": 50.6, "PBEsol": 53.5, "LDA": 56.1}, {"member": "n = 2 (Hf14Zr14Zn2W2O64)", "r²SCAN+rVV10": 52.7, "r²SCAN": 49.9, "PBEsol": 52.9, "LDA": 55.6}], "agreement": {"margin": 0.3, "all methods": {"on_each_member's_sign": {"agree": 3, "disagree": 0}, "on_each_pair's_order": {"agree": 3, "disagree": 0}}, "r²SCAN against r²SCAN+rVV10": {"on_each_member's_sign": {"agree": 3, "disagree": 0}, "on_each_pair's_order": {"agree": 3, "disagree": 0}, "mean_difference": -2.37, "mean_absolute_difference_as_percent_of_the_mean_size": 4.4, "mean_absolute_difference_in_changes_between_members_as_percent_of_their_mean_size": 90.9}, "PBEsol against r²SCAN+rVV10": {"on_each_member's_sign": {"agree": 3, "disagree": 0}, "on_each_pair's_order": {"agree": 3, "disagree": 0}, "mean_difference": 0.433, "mean_absolute_difference_as_percent_of_the_mean_size": 0.8, "mean_absolute_difference_in_changes_between_members_as_percent_of_their_mean_size": 45.5}, "LDA against r²SCAN+rVV10": {"on_each_member's_sign": {"agree": 3, "disagree": 0}, "on_each_pair's_order": {"agree": 3, "disagree": 0}, "mean_difference": 2.93, "mean_absolute_difference_as_percent_of_the_mean_size": 5.5, "mean_absolute_difference_in_changes_between_members_as_percent_of_their_mean_size": 9.1}}}, {"quantity": "the polarisation that reverses across the cation planes, in μC/cm²", "methods_and_checks": ["DFT, from structures that the learned potential PET-MAD proposed. Each semilocal functional has its own relaxations, and any other method is a single point on those of r²SCAN+rVV10. The nearest checks against measurements follow, for r²SCAN+rVV10. The polarisation by the tetragonal route, against spontaneous ones inferred from Y-doped HfO2 films: 12% off on 3 values (mark 20%). This met our marks. That polarisation, against √3 times the remanent one of (111) HfO2 films with Ce, Y or Zr: 2.1 times as large on 5 values (mark 20%); the changes are 46% off; 2 of 2 go the right way. This missed our marks. A remanent value counts only the part of a film that is polar and switches."], "members": [{"member": "n = 0 (Hf16Zr16O64)", "r²SCAN+rVV10": 67.3, "r²SCAN": 68.5, "PBEsol": 67.0, "LDA": 66.7}, {"member": "n = 1 (Hf15Zr15ZnWO64)", "r²SCAN+rVV10": 68.5, "r²SCAN": 70.4, "PBEsol": 68.4, "LDA": 67.9}, {"member": "n = 2 (Hf14Zr14Zn2W2O64)", "r²SCAN+rVV10": 69.0, "r²SCAN": 71.0, "PBEsol": 69.0, "LDA": 68.5}], "agreement": {"margin": 0.3, "all methods": {"on_each_member's_sign": {"agree": 3, "disagree": 0}, "on_each_pair's_order": {"agree": 3, "disagree": 0}}, "r²SCAN against r²SCAN+rVV10": {"on_each_member's_sign": {"agree": 3, "disagree": 0}, "on_each_pair's_order": {"agree": 3, "disagree": 0}, "mean_difference": 1.7, "mean_absolute_difference_as_percent_of_the_mean_size": 2.5, "mean_absolute_difference_in_changes_between_members_as_percent_of_their_mean_size": 47.1}, "PBEsol against r²SCAN+rVV10": {"on_each_member's_sign": {"agree": 3, "disagree": 0}, "on_each_pair's_order": {"agree": 3, "disagree": 0}, "mean_difference": -0.133, "mean_absolute_difference_as_percent_of_the_mean_size": 0.2, "mean_absolute_difference_in_changes_between_members_as_percent_of_their_mean_size": 17.6}, "LDA against r²SCAN+rVV10": {"on_each_member's_sign": {"agree": 3, "disagree": 0}, "on_each_pair's_order": {"agree": 3, "disagree": 0}, "mean_difference": -0.567, "mean_absolute_difference_as_percent_of_the_mean_size": 0.8, "mean_absolute_difference_in_changes_between_members_as_percent_of_their_mean_size": 5.9}}}]}